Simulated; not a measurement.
{"formula": "BaPb2Se3", "space_group": "Immm", "property": "orbital make-up of the electronic states", "method": {"name": "r²SCAN+rVV10, with Löwdin's projections of the states", "program": "our DFT code", "known_error": "In our tests on 61 crystals, our DFT code and VASP agreed within 0.05 eV on a centre and 1 point on a share nine times in ten, but another choice of orbitals often changes a share by 10 to 60% of itself, and typically moves a centre by 0.1 eV, or by 0.3 for an early metal's d and 0.7 for a metal's p."}, "notes": ["Our DFT code projects the states on free atoms' orbitals, made orthogonal by Löwdin's method, and our own script averages over energy, so counts and shares are approximate.", "A shell's centre is the mean energy of the middle 80% of its filled states, over all its element's atoms, and its marks are the means around their 10% and 90% points. Its count includes its share of the bonds, so a formally empty shell has one too.", "Energies are from the valence-band top, and states are counted down to −17 eV. A shell may have gaps between its marks, so its centre is a mean and needn't be a level. Weight in a distant band can pull a mark far out, and the centre too.", "The shares of the highest filled and the lowest empty state are means over any states that are degenerate with them. Those within 0.3 eV can differ, since a flatter band nearby can outweigh that state.", "The rest of the states lies in shells that aren't named, such as most elements' outer s, or in no orbital, as between the atoms. Most metals' empty p shells aren't projected on, so their neighbours' counts and shares take in part of that weight.", "The empty d shell of Ba is projected on for the shares, and not for the counts.", "The d shell of Ba is wide enough to take in part of the neighbours' states, so its weight in the filled states can be too high.", "These states are calculated without spin–orbit coupling, which would split Ba 5p, Pb 6p and Se 4p.", "The remaining notes are on the crystal's structure and ground state.", "Without spin–orbit coupling, the gap in r²SCAN+rVV10 of a compound of Pb, Bi or Po can be far wider than the real one, as it is in PbTe and Bi₂Te₃.", "With spin–orbit coupling a gap in r²SCAN+rVV10 is usually too narrow, so it needn't be nearer the real one than the gap without."], "values": {"filled_shells": {"Ba 5p": {"electrons_per_atom": 6.0, "centre_eV": -12.36, "lower_mark_eV": -13.1, "upper_mark_eV": -11.3}, "Pb 6s": {"electrons_per_atom": 2.0, "centre_eV": -7.09, "lower_mark_eV": -8.7, "upper_mark_eV": -1.6}, "Pb 6p": {"electrons_per_atom": 1.6, "centre_eV": null, "lower_mark_eV": null, "upper_mark_eV": -1.3}, "Se 4p": {"electrons_per_atom": 4.9, "centre_eV": -1.68, "lower_mark_eV": -4.0, "upper_mark_eV": -0.5}}, "shares_within_0.3_eV_of_the_valence_band_top_percent": {"Se 4p": 66, "Pb 6s": 20, "Ba 5d": 8, "Pb 6p": 3, "the rest": 2}, "shares_within_0.3_eV_of_the_conduction_band_bottom_percent": {"Pb 6p": 76, "Se 4p": 6, "Ba 5d": 2, "Pb 6s": 1, "the rest": 16}, "shares_of_the_highest_filled_state_percent": {"Se 4p": 65, "Pb 6s": 24, "Ba 5d": 9, "Pb 6p": 1, "the rest": 2}, "shares_of_the_lowest_empty_state_percent": {"Pb 6p": 83, "Se 4p": 2, "the rest": 15}}, "structure": {"cell": {"a": 4.444, "b": 6.312, "c": 13.39}, "sites": [["Ba", "2a", 0, 0, 0], ["Pb", "4i", 0, 0, 0.3337], ["Se", "2d", 0.5, 0, 0.5], ["Se", "4j", 0.5, 0, 0.1764]], "relaxed_in": "r²SCAN+rVV10", "starting_structure": "a calculated one from the Alexandria database"}, "ground_state": {"method": "r²SCAN+rVV10", "program": "our DFT code", "energy_above_hull_meV_per_atom": 17, "magnetic_order": "none"}, "notes_on_the_results": {"notes": ["Part of Pb 6p lies far down, among the s bands, which pull its lower mark down to −11.3 eV, and can pull its centre too, which comes out at −3.21 eV, so neither is given as a value.", "The highest energy at which Ba 5p holds most of the states is −12.13 eV, with no empty range between that and the next filled states."]}, "run_times": {"this_property": ["Our DFT code, r²SCAN+rVV10 single point with density of states, 2 runs (6 atoms, 6×6×6 k-mesh, 13×13×13 k-mesh for the density of states): 25 to 32 s each on 16 vCPUs (Intel Xeon).", "Of these, the runs added for the analysis of the shells (methods run: r²SCAN+rVV10) used 6.7 vCPU-minutes.", "Of these, the runs added for the analysis of the band edges (methods run: r²SCAN+rVV10) used 8.5 vCPU-minutes.", "A calculation may also rest on runs that weren't added for it."]}}